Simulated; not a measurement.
{"formula": "RbCeNiF6", "space_group": "P-31c", "property": "magnetic ground state among collinear orders", "method": {"name": "r²SCAN+U (U = 1 eV on Ce and 2.4 eV on Ni)", "program": "dft", "known_error": "On oxides and halides with a U in our tests, it told rightly whether a magnet has a net moment or is an antiferromagnet in 158 of 184, missed measured ordered moments by 0.3 μB on average, and gave an order to 10 of 11 that really have none."}, "notes": ["The moments are spins alone, and a site's is that within a sphere whose radius is about 0.4 of its atom's shortest bond.", "The electrons with a U may settle in several states, and this is the lowest that a search found in this cell. The moment on Ce is the spin alone, without the orbital moment, which opposes the spin and is usually larger.", "In our tests on five chlorides and bromides, the gap in r²SCAN with a U was up to 1.5 eV too narrow. We have tested no fluoride, whose gap may be several eV too narrow."], "caution": "Some of these results are doubtful; see the notes after them.", "values": {"magnetic_order": "ferromagnetic", "kind_of_order_is_decided_in_this_method": false, "net_moment_μB_per_formula_unit": 3.0, "magnetisation_T": 0.2, "site_moments_μB": {"Ce": 0.94, "Ni": 1.75}, "list_of_orders": [{"order": "spins opposed in none of the Ni–Ni pairs at 5.84 Å and half at 6.74 Å", "energy_meV_per_magnetic_atom": 0.0}, {"order": "parallel spins", "energy_meV_per_magnetic_atom": 0}, {"order": "spins opposed in none of the Ni–Ni pairs at 5.84 Å and all at 6.74 Å", "energy_meV_per_magnetic_atom": 0.0}, {"order": "spins opposed in 2/3 of the Ni–Ni pairs at 5.84 Å and 1/3 at 6.74 Å", "energy_meV_per_magnetic_atom": 0.1}, {"order": "Ce opposed to Ni", "energy_meV_per_magnetic_atom": 0.2}]}, "structure": {"cell": {"a": 5.839, "c": 11.675}, "sites": [["Rb", "2b", 0, 0, 0], ["Ce", "2c", "1/3", "2/3", 0.25], ["Ni", "2d", "2/3", "1/3", 0.25], ["F", "12i", 0.0369, 0.3912, 0.6527]], "relaxed_in": "r²SCAN+U (U = 1 eV on Ce and 2.4 eV on Ni)", "starting_structure": "a calculated one from the Alexandria database"}, "ground_state": {"method": "r²SCAN+U", "program": "dft", "energy_above_hull_meV_per_atom": 132}, "notes_on_the_results": {"notes": ["By their coarse meshes of k-points, the list's energies can be several meV off.", "The lowest orders that were compared lie within 1 meV per magnetic atom of each other, so in this method the crystal would order only below about 10 K, if at all, unless other pairs of spins couple more strongly.", "The magnetic order is undecided, since the lowest states are too close to rank with confidence. One of them has opposed spins and no net moment, and the values are for another.", "This is the lowest state found from 15 collinear starts. The list's distances and energies, per Ce or Ni atom, are from rougher runs with fewer k-points, on the structure relaxed from parallel spins. With the full k-points, and relaxed only where that promised a gain, the best other state (spins opposed in none of the pairs at 5.84 Å and all at 6.74 Å) lies within 0.1 meV per Ce or Ni atom of it. The list leaves out further states, from +0.1 up."]}}